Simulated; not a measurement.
{"formula": "Sc4MgRh2Zn", "space_group": "R-3m", "property": "electric field gradients and quadrupole couplings", "method": {"name": "r²SCAN", "program": "dft", "known_error": "In our tests on 74 crystals, 83 quadrupole couplings of various elements lay typically 10% from the measured ones, and within 25% four times in five, though small ones can be far off."}, "notes": ["The gradients are for atoms at rest. Vzz is the tensor's principal value of largest size. A coupling is the size of eQVzz/h, for the isotope's tabulated quadrupole moment Q (Stone, IAEA, INDC(NDS)-0833, 2021). A site's number counts its element's sites in the structure's order."], "caution": "Some of these results are doubtful; see the notes after them.", "values": {"sites": {"Sc1": {"Vzz_1e21_V_per_m2": 0.14, "asymmetry": 0.0, "Vzz_axis": "along c (along its bonds to Mg and Rh)", "isotope": "45Sc", "quadrupole_coupling_size_MHz": 0.748, "highest_NQR_line_MHz": 0.16}, "Sc2": {"Vzz_1e21_V_per_m2": -0.35, "asymmetry": 0.0, "Vzz_axis": "along c (along its bonds to Rh and Zn)", "isotope": "45Sc", "quadrupole_coupling_size_MHz": 1.86, "highest_NQR_line_MHz": 0.399}, "Mg": {"Vzz_1e21_V_per_m2": -0.37, "asymmetry": 0.0, "isotope": "25Mg", "quadrupole_coupling_size_MHz": 1.79, "highest_NQR_line_MHz": 0.536}, "Rh": {"Vzz_1e21_V_per_m2": -0.81, "asymmetry": 0.0}, "Zn": {"Vzz_1e21_V_per_m2": 0.77, "asymmetry": 0.0, "isotope": "67Zn", "quadrupole_coupling_size_MHz": 2.27, "highest_NQR_line_MHz": 0.68}}}, "structure": {"cell": {"a": 4.675, "c": 23.025}, "sites": [["Sc", "6c", 0, 0, 0.1283], ["Sc", "6c", 0, 0, 0.3787], ["Mg", "3a", 0, 0, 0], ["Rh", "6c", 0, 0, 0.2527], ["Zn", "3b", 0, 0, 0.5]], "relaxed_in": "r²SCAN", "starting_structure": "a calculated one from the Alexandria database"}, "ground_state": {"method": "r²SCAN", "program": "dft", "energy_above_hull_meV_per_atom": 57, "magnetic_order": "none"}, "notes_on_the_results": {"notes": ["At Sc1, a coarser mesh of k-points changes the gradient by 8%.", "At Mg, Rh and Zn, a coarser mesh of k-points may change the gradient by up to a quarter, or by 0.04 × 10²¹ V/m² where it is small."]}, "run_times": {"this_property": ["r²SCAN single point with electric field gradients (8 atoms, 2,916 k-points): 15 s on 16 vCPUs (AMD EPYC).", "r²SCAN single point with electric field gradients (8 atoms, 1,372 k-points): 17 s on 4 vCPUs (AMD EPYC).", "Together these used 5.1 vCPU-minutes."]}}